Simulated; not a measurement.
{"formula": "In2UBr4F2", "space_group": "C2/m", "property": "magnetic ground state among collinear orders", "method": {"name": "r²SCAN+rVV10", "program": "dft", "known_error": "On compounds of Ce, Yb and the actinides in our tests, it told rightly whether a magnet has a net moment or is an antiferromagnet in 29 of 41, and gave moments to 30 of 43 that have no magnetic order. Its competing phases and elements may have used any of our builds. Put on one zero, their energies agreed within 0.13 meV per atom in nine of ten, but about one magnetic run in fifty ended in another state."}, "notes": ["The moments are spins alone, and a site's is that within a sphere whose radius is about 0.4 of its atom's shortest bond.", "The values with spin–orbit coupling rest on a further run, with no atom moved and the spins started along c. All the others leave it out. A small change in an actinide's spin doesn't show that the coupling matters little.", "A partly filled 5f shell has several states in r²SCAN, and a calculation can end in one that is up to 0.1 eV per atom above the lowest, with another gap and another ranking of the magnetic orders.", "The moments on uranium are the spins alone, without the orbital moment, which opposes the spin and is usually as large or larger. The real moments on uranium, and their order, may be quite different, or they may vanish.", "r²SCAN puts the filled 5f levels of uranium too high and the empty ones too low, so the real gap may be much wider than r²SCAN's, as it was by 1.5 to 2 eV in our tests of three dioxides.", "With spin–orbit coupling a gap in r²SCAN+rVV10 is usually too narrow, so it needn't be nearer the real one than the gap without."], "caution": "Some of these results are doubtful; see the notes after them.", "values": {"magnetic_order": "ferromagnetic", "kind_of_order_is_decided_in_this_method": false, "net_moment_μB_per_formula_unit": 2.0, "magnetisation_T": 0.091, "site_moments_μB": {"U": 1.57, "F": -0.04}, "with_spin_orbit": {"sizes_of_spin_moments_μB": {"U": 1.48}, "net_spin_moment_μB_per_formula_unit": 1.9}, "without_it_on_the_same_k_points": {"sizes_of_spin_moments_μB": {"U": 1.57}, "net_spin_moment_μB_per_formula_unit": 2.0}, "list_of_orders": [{"order": "spins opposed in none of the U–U pairs at 5.61 Å and all at 7.03 Å", "energy_meV_per_magnetic_atom": -0.1}, {"order": "spins opposed in all of the U–U pairs at 5.61 Å and all at 7.03 Å", "energy_meV_per_magnetic_atom": -0.1}, {"order": "spins opposed in all of the U–U pairs at 5.61 Å and none at 7.03 Å", "energy_meV_per_magnetic_atom": 0.0}, {"order": "parallel spins", "energy_meV_per_magnetic_atom": 0}]}, "structure": {"cell": {"a": 11.648, "b": 7.86, "c": 5.613, "beta": 97.02}, "sites": [["In", "4i", 0.3298, 0, 0.7085], ["U", "2a", 0, 0, 0], ["Br", "8j", 0.1182, 0.2579, 0.771], ["F", "4i", 0.1357, 0, 0.2717]], "relaxed_in": "r²SCAN+rVV10", "starting_structure": "a calculated one from the Alexandria database"}, "ground_state": {"method": "r²SCAN+rVV10", "program": "dft", "energy_above_hull_meV_per_atom": 85}, "notes_on_the_results": {"notes": ["By their coarse meshes of k-points, the list's energies can be several meV off.", "The lowest orders that were compared lie within 1 meV per magnetic atom of each other, so in this method the crystal would order only below about 10 K, if at all, unless other pairs of spins couple more strongly.", "The crystal's strongest bonds, judged by their lengths, formed layers before its relaxation, and now form a three-dimensional network.", "The magnetic order is undecided, since the lowest states are too close to rank with confidence. One of them has opposed spins and no net moment, and the values are for another.", "This is the lowest state found from 11 collinear starts. The list's distances and energies, per U, are from rougher runs with fewer k-points, on the structure relaxed from parallel spins. With the full k-points, and relaxed only where that promised a gain, the best other state lies within 0.1 meV per U of it. The gap depends on the order: in r²SCAN+rVV10 and on the same k-points, another state, with opposed spins and no net moment, has a gap that is 0.05 eV wider. The list leaves out further states, from +0.2 up."]}}